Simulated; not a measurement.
{"formula": "SrCu2O3", "space_group": "Cmmm", "property": "lattice thermal conductivity", "of": {"temperature_K": 600}, "method": {"name": "the phonons' Boltzmann equation with three-phonon, four-phonon and isotope scattering but none by spins, and wave-like tunnelling between branches, on forces from r²SCAN", "program": "The DFT code, phono3py 4.13 and FourPhonon 1.3, with our own scripts for the force constants"}, "notes": ["The conductivity is a mean over directions, for the perfect lattice as it is at 0 K, whether or not that survives to this temperature.", "The force constants were fitted to the forces in 40 randomly displaced supercells, with Born charges found by perturbation theory with PBEsol+U, on the crystal as relaxed in that.", "The strongest bonds set the cubic forces' share, which says little of a loosely held atom.", "The carriers' medians are weighted by the heat that each mode carries, and that of the free path needn't be the product of the other two. These medians follow whichever modes still carry the heat, so more scattering can raise them.", "The carriers' speed along a direction is only its part that way, and the figures that name no direction are of the mean.", "Branches are counted from the lowest at each wavevector.", "The phonons' mesh has 1,950 wavevectors, and a listed mode's share of the heat is that of all its equivalent wavevectors together. The modes nearest Γ also stand for the longer waves that the mesh misses, so their shares, and those of the lowest frequencies, depend on the mesh.", "Tunnelling between branches is in the conductivity, and is left out of the shares of the heat and of the medians. Tunnelling isn't calculated again for any figure in grains, with one isotope or without four-phonon scattering.", "The grains' walls are taken to scatter every phonon.", "The heat capacity and the diffusivity too are the vibrations' alone.", "Wavevectors q are in the reciprocal axes of the conventional cell.", "The remaining notes are on the crystal's structure and ground state.", "The measured crystal that matches it was made under high pressure, and may be only metastable at normal pressure.", "r²SCAN can choose the wrong magnetic order, or give one to a crystal that really has none."], "caution": "Some of these results are doubtful; see the notes after them.", "values": {"conductivity_W_per_m_K": 4.0, "conductivity_by_axis_W_per_m_K": {"a": 5.9, "b": 4.2, "c": 2.0}, "isotopically_pure_conductivity_W_per_m_K": 4.0, "conductivity_in_100_nm_grains_W_per_m_K": 3.2, "lattice_thermal_diffusivity_mm2_per_s": 1.4, "isochoric_heat_capacity_MJ_per_m3_K": 2.99, "heat_carriers": {"median_free_path_nm": 7.8, "median_speed_km_per_s": 3.2, "median_lifetime_ps": 2.6, "percent_of_heat_capacity_that_carries_half_the_heat": 1.6}, "heat_carriers_along_the_best_direction": {"median_speed_km_per_s": 2.8, "median_lifetime_ps": 2.0, "percent_of_heat_capacity_that_carries_half_the_heat": 1.8}, "heat_carriers_along_the_worst_direction": {"median_speed_km_per_s": 1.9, "median_lifetime_ps": 3.1, "percent_of_heat_capacity_that_carries_half_the_heat": 0.73}, "frequency_below_which_heat_is_carried_cm-1": {"50%": 78, "90%": 256}, "percent_of_heat_by_frequency_cm-1": {"0 to 50": 30, "50 to 100": 31, "100 to 150": 13, "150 to 200": 8, "200 to 250": 7, "250 to 300": 5, "300 to 350": 1, "350 to 400": 0, "400 to 450": 1, "over 450": 4}, "percent_of_heat_by_branch": {"1": 19, "2": 28, "3": 22, "4": 4, "5": 2, "6": 3, "7 to 18": 22}, "modes_that_carry_the_most_heat": [{"branch": 2, "at": "q = (0, 1/5, 0)", "equivalent_wavevectors": 2, "frequency_cm-1": 25, "speed_km_per_s": 4.3, "lifetime_ps": 110, "percent_of_heat": 4.9}, {"branch": 2, "at": "q = (1/13, 0, 0)", "equivalent_wavevectors": 2, "frequency_cm-1": 28, "speed_km_per_s": 4.3, "lifetime_ps": 78, "percent_of_heat": 4.2}, {"branch": 2, "at": "q = (1/13, 0, 1/15)", "equivalent_wavevectors": 4, "frequency_cm-1": 30, "speed_km_per_s": 4.0, "lifetime_ps": 33, "percent_of_heat": 2.6}, {"branch": 3, "at": "q = (1/13, 1/5, 1/15)", "equivalent_wavevectors": 8, "frequency_cm-1": 67, "speed_km_per_s": 6.9, "lifetime_ps": 5.9, "percent_of_heat": 2.4}, {"branch": 3, "at": "q = (1/13, 1/5, 0)", "equivalent_wavevectors": 4, "frequency_cm-1": 66, "speed_km_per_s": 7.2, "lifetime_ps": 8.8, "percent_of_heat": 2.2}, {"branch": 3, "at": "q = (0, 1/5, 1/15)", "equivalent_wavevectors": 4, "frequency_cm-1": 45, "speed_km_per_s": 6.6, "lifetime_ps": 8.4, "percent_of_heat": 1.7}, {"branch": 2, "at": "q = (0, 1/5, 1/15)", "equivalent_wavevectors": 4, "frequency_cm-1": 29, "speed_km_per_s": 3.9, "lifetime_ps": 21, "percent_of_heat": 1.4}, {"branch": 3, "at": "q = (0, 1/5, 0)", "equivalent_wavevectors": 2, "frequency_cm-1": 43, "speed_km_per_s": 7.3, "lifetime_ps": 10, "percent_of_heat": 1.4}], "heat_capacity_weighted_anharmonic_linewidth_percent_of_frequency": 5.4, "cubic_forces_at_classical_thermal_displacements_percent_of_harmonic": 28, "four_phonon_percent_of_heat_carrying_phonons_scattering": 12, "tunnelling_percent_of_conductivity": 10}, "structure": {"cell": {"a": 3.92, "b": 11.526, "c": 3.504}, "sites": [["Sr", "2a", 0, 0, 0], ["Cu", "4j", 0, 0.3347, 0.5], ["O", "2c", 0.5, 0, 0.5], ["O", "4j", 0, 0.1703, 0.5]], "relaxed_in": "r²SCAN", "starting_structure": "a calculated one from the Materials Project"}, "ground_state": {"method": "r²SCAN", "program": "dft", "energy_above_hull_meV_per_atom": 8, "magnetic_order": "antiferromagnetic"}, "notes_on_the_results": {"notes": ["The forces are those of the antiferromagnetic state that was calculated, at 0 K. Its spins then have less symmetry than the crystal, so the fit averages the force constants over their domains, and misses the harmonic forces by 2.3%. Heat that the spins carry is left out, and so is their scattering of phonons. That scattering would lower the lattice's part, above all where the spins are disordered. In our test at 300 K, MnF₂, MnO and MnTe, and NiO and Fe₂O₃ with a U, came out at 0.7 to 1.4 times their measured conductivities, but Cr₂O₃ at 3.4 times.", "The conductivity would be 14% higher without four-phonon scattering, and 1% lower in the relaxation-time approximation.", "Our own correction for the longest sound waves, which phono3py's mesh samples poorly, gives 10% of the conductivity.", "At 600 K its phonons are strongly damped. Heat then also shifts their frequencies, which is left out, and can change the value by a third or more.", "A separate calculation of its harmonic spectrum, by frozen waves, found no imaginary mode at its own wavevectors.", "The remaining notes are on the crystal's structure and ground state.", "The crystal's relaxation began in space group Pmmn with 12 atoms in the primitive cell, and ended within 0.03 Å of the higher symmetry of space group Cmmm.", "Without a U, the gap in r²SCAN of a compound with moments on an open d shell can be several times too narrow."], "on_the_method": {"known_error": "In our test of r²SCAN near 300 K on 7 crystals with such strongly damped phonons, it was typically a factor of 1.4 from the measured value, and mostly too low. None of those was a metal or a magnet, or held hydrogen."}}, "run_times": {"this_property": ["Drawing of randomly displaced supercells: 2 s on 4 vCPUs (AMD EPYC).", "r²SCAN single point, 44 runs (spin-polarised): from 2.6 min (72 atoms, 12 k-points) to 23 min (120 atoms, 8 k-points) on 16 vCPUs, summing to 5.3 h.", "PBEsol+U single point, 4 runs (24 atoms, spin-polarised): from 17 s (16 k-points, light settings) to 40 s (30 k-points) on 4 vCPUs (Intel Xeon), summing to 1.9 min.", "PBEsol+U single point (24 atoms, 144 k-points, spin-polarised): 11 s on 16 vCPUs (AMD EPYC).", "PBEsol+U search for the lowest filling of the orbitals, 2 runs (24 atoms, spin-polarised, light settings): 14 s (16 k-points) and 26 s (8 k-points) on 4 vCPUs (Intel Xeon).", "PBEsol+U relaxation (24 atoms, 30 k-points, spin-polarised, 7 steps): 44 s on 16 vCPUs (AMD EPYC).", "PBEsol+U single point with band energies, 5 runs (24 atoms, 144 k-points, spin-polarised): from 17 s (bands at 9 k-points) to 53 s (bands at 71 k-points) on 16 vCPUs, summing to 2.7 min.", "PBEsol+U DFPT permittivity and Born charges with their ground state (24 atoms, 72 k-points, 576-point k-mesh for the field's response in a reduced basis, spin-polarised): 8.7 min on 32 vCPUs (AMD EPYC).", "phono3py and FourPhonon, phonon Boltzmann transport with three-phonon scattering and randomly sampled four-phonon processes, after a fit of force constants to given forces (6 atoms, 1,950 three-phonon q-points): 4.2 min on 16 vCPUs (Intel Xeon).", "Together these used 92 vCPU-hours."]}}